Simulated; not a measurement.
{"formula": "Na2CaHfS4", "space_group": "P2/m", "property": "Bader charges", "method": {"name": "r²SCAN, with Bader's analysis of the density", "program": "our DFT code", "known_error": "In our tests on over 100 crystals, our DFT code's and VASP's mean charges of an element differed by 0.01 e in the median, and by about 0.3 e at most, in perchlorates, where our DFT code's match a calculation with all the electrons."}, "notes": ["A Bader charge is not an oxidation state: in a salt it's usually smaller, and in an alloy it also counts how the atoms share the space.", "Our own script averages the atoms' charges, and gives any maximum of the density on a bond between two like atoms of a non-metal or metalloid to those atoms.", "The values leave out spin–orbit coupling.", "The remaining notes are on the crystal's structure and ground state.", "The gap in r²SCAN is typically 20 to 30% too narrow, by our tests."], "structure": {"cell": {"a": 6.792, "b": 3.847, "c": 6.926, "beta": 108.32}, "sites": [["Na", "1a", 0, 0, 0], ["Na", "1e", 0.5, 0.5, 0], ["Ca", "1f", 0, 0.5, 0.5], ["Hf", "1g", 0.5, 0, 0.5], ["S", "2m", 0.2682, 0, 0.7242], ["S", "2n", 0.2797, 0.5, 0.2804]], "relaxed_in": "r²SCAN", "starting_structure": "a calculated one from the Alexandria database"}, "values": {"mean_charges_e": {"Na": 0.87, "Ca": 1.49, "Hf": 2.29, "S": -1.38}, "mean_basin_volumes_Å3": {"Na": 9.3, "Ca": 12.7, "Hf": 12.6, "S": 32.0}}, "ground_state": {"method": "r²SCAN", "program": "our DFT code", "energy_above_hull_meV_per_atom": 33, "magnetic_order": "none"}, "run_times": {"this_property": ["Our DFT code, r²SCAN single point with Bader charges (8 atoms, 240 k-points): 23 s on 4 vCPUs (Intel Xeon)."]}}